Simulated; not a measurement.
{"formula": "ScTa2Al4", "space_group": "I4/mmm", "property": "orbital make-up of the electronic states", "method": {"name": "r²SCAN, with Löwdin's projections of the states", "program": "our DFT code", "known_error": "In our tests on 61 crystals, our DFT code and VASP agreed within 0.05 eV on a centre and 1 point on a share nine times in ten, but another choice of orbitals often changes a share by 10 to 60% of itself, and typically moves a centre by 0.1 eV, or by 0.3 for an early metal's d and 0.7 for a metal's p."}, "notes": ["Our DFT code projects the states on free atoms' orbitals, made orthogonal by Löwdin's method, and our own script averages over energy, so counts and shares are approximate.", "A shell's centre is the mean energy of the middle 80% of its filled states, over all its element's atoms, and its marks are the means around their 10% and 90% points. Its count includes its share of the bonds, so a formally empty shell has one too.", "Energies are from the Fermi level, and states are counted down to −17 eV. A shell may have gaps between its marks, so its centre is a mean and needn't be a level. Weight in a distant band can pull a mark far out, and the centre too.", "Densities of states are of both spins, and are converged to about 5%, except beside narrow peaks and in dips. Those at the Fermi level are averaged over about 0.1 eV, so beside a steep edge they take in its tail.", "The rest of the states lies in shells that aren't named, such as most elements' outer s, or in no orbital, as between the atoms. Most metals' empty p shells aren't projected on, so their neighbours' counts and shares take in part of that weight.", "The d shell of Sc is wide enough to take in part of the neighbours' states, so its weight in the filled states and at the Fermi level can be too high.", "These states are calculated without spin–orbit coupling, which would split Ta 5d."], "structure": {"cell": {"a": 6.749, "c": 5.422}, "sites": [["Sc", "2a", 0, 0, 0], ["Ta", "4d", 0, 0.5, 0.25], ["Al", "8h", 0.3033, 0.3033, 0]], "relaxed_in": "r²SCAN", "starting_structure": "a calculated one from the Alexandria database"}, "values": {"filled_shells": {"Sc 3d": {"electrons_per_atom": 1.8, "centre_eV": -1.49, "lower_mark_eV": -5.0, "upper_mark_eV": -0.3}, "Ta 5d": {"electrons_per_atom": 4.2, "centre_eV": -2.03, "lower_mark_eV": -4.8, "upper_mark_eV": -0.4}, "Al 3p": {"electrons_per_atom": 2.3, "centre_eV": -3.05, "lower_mark_eV": -6.7, "upper_mark_eV": -0.8}}, "states_at_the_fermi_level_per_eV_per_atom": 0.35, "mean_states_per_eV_per_atom_in_ranges_from_the_fermi_level": {"−1.5 to 0 eV": 0.73, "−0.3 to 0 eV": 0.46, "0 to 0.3 eV": 0.29, "0 to 1.5 eV": 0.47}, "shares_at_the_fermi_level_percent": {"Ta 5d": 50, "Sc 3d": 23, "Al 3p": 20, "the rest": 7}, "states_at_the_fermi_level_per_eV_per_atom_of_its_element": {"Sc 3d": 0.57, "Ta 5d": 0.61, "Al 3p": 0.13}}, "ground_state": {"method": "r²SCAN", "program": "our DFT code", "energy_above_hull_meV_per_atom": 25, "magnetic_order": "none"}, "notes_on_the_results": {"notes": ["Within 1.5 eV of the Fermi level the density of states, per eV and atom and averaged over about 0.1 eV, is highest (0.94) at −0.70 eV. It stays above half of that from −2.23 to −0.18 eV, which reaches beyond those 1.5 eV. Within 1.5 eV of the Fermi level it is lowest (0.26) at +0.25 eV."]}, "run_times": {"this_property": ["Our DFT code, r²SCAN single point with density of states (7 atoms, 9×9×9 k-mesh, 16×16×16 k-mesh for the density of states): 10 s on 16 vCPUs (AMD EPYC)."]}}